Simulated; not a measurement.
{"formula": "C24H20N4O4", "space_group": "P-1", "property": "band gap under pressure", "method": {"name": "r²SCAN+rVV10, from cells of slightly less and more volume with the shape and atoms relaxed, at 0 K", "program": "dft", "known_error": "In our tests of r²SCAN on nine mostly stiff crystals without moments, the gap's dE/d ln V was on average 1.0 eV from the measured one and its dE/dP 7 meV per GPa, though a soft crystal's error per GPa can be many times that."}, "notes": ["Its molecules, chains or layers are only weakly bound to one another, so the modulus, and any slope per GPa, is rough.", "The remaining notes are on the crystal's structure and ground state.", "In a crystal of molecules, the gap in r²SCAN+rVV10 was typically 35 to 45% narrower than by G₀W₀ in our tests."], "structure": {"cell": {"a": 7.468, "b": 8.823, "c": 8.931, "alpha": 61.06, "beta": 73.02, "gamma": 69.14}, "sites": [["C", "2i", 0.0242, 0.0131, 0.3345], ["C", "2i", 0.0308, 0.1327, 0.5241], ["C", "2i", 0.0558, 0.1468, 0.357], ["C", "2i", 0.1179, 0.3029, 0.2028], ["C", "2i", 0.2491, 0.8063, 0.0433], ["C", "2i", 0.3233, 0.4682, 0.596], ["C", "2i", 0.3255, 0.9509, 0.9384], ["C", "2i", 0.3573, 0.6885, 0.8342], ["C", "2i", 0.3919, 0.4382, 0.4481], ["C", "2i", 0.4258, 0.9601, 0.776], ["C", "2i", 0.4295, 0.5317, 0.6486], ["C", "2i", 0.4423, 0.8324, 0.7229], ["H", "2i", 0.0404, 0.029, 0.2036], ["H", "2i", 0.056, 0.2371, 0.5406], ["H", "2i", 0.1731, 0.7816, 0.1731], ["H", "2i", 0.1826, 0.449, 0.6688], ["H", "2i", 0.2022, 0.5692, 0.0857], ["H", "2i", 0.2683, 0.4697, 0.8943], ["H", "2i", 0.308, 0.0526, 0.9803], ["H", "2i", 0.3015, 0.3999, 0.4038], ["H", "2i", 0.4919, 0.0705, 0.6902], ["H", "2i", 0.5187, 0.8417, 0.5972], ["O", "2i", 0.128, 0.4254, 0.2342], ["O", "2i", 0.1572, 0.3029, 0.0566], ["N", "2i", 0.2661, 0.6814, 0.9917], ["N", "2i", 0.352, 0.5564, 0.8011]], "relaxed_in": "r²SCAN+rVV10", "starting_structure": "a measured one from the Crystallography Open Database"}, "values": {"gap_slope_with_pressure_meV_per_GPa": -117, "gap_slope_with_log_volume_eV": 1.63, "least_direct_gap_slope_with_log_volume_eV": 1.51, "hydrostatic_bulk_modulus_GPa": 13.9}, "ground_state": {"method": "r²SCAN+rVV10", "program": "dft", "energy_above_hull_meV_per_atom": 182, "band_gap_eV": 2.41, "magnetic_order": "none"}, "notes_on_the_results": {"notes": ["With 2% less and more volume (steps of 0.02 in ln V), and the shape and atoms relaxed, the pressure changes by +0.30 and −0.26 GPa, which is a bulk modulus of 13.9 GPa. Each 1% of volume changes a by 0.68%, b by 0.09% and c by 0.12%, and the angles too.", "The r²SCAN+rVV10 gap changes by −32 meV when squeezed and by +33 meV when stretched, so dE/d ln V is 1.63 eV and dE/dP is −117.2 meV per GPa.", "The least direct gap changes by −29 meV when squeezed and by +31 meV when stretched, so its dE/d ln V is 1.51 eV and its dE/dP is −108.9 meV per GPa.", "The remaining notes are on the crystal's structure and ground state.", "Its volume ends 8% smaller than in the measured structure from which it began. The calculation leaves out thermal and zero-point expansion."]}, "run_times": {"this_property": ["r²SCAN+rVV10 relaxation in a fixed cell, 11 runs (52 atoms, 80 k-points): from 17 s (1 step) to 73 s (9 steps) on 16 vCPUs (AMD EPYC), summing to 8.4 min.", "r²SCAN+rVV10 single point with band energies, 3 runs (52 atoms, 3×3×3 k-mesh, bands at 55 k-points): 14 to 16 s each on 16 vCPUs (AMD EPYC), summing to 44 s.", "Together these used 2.4 vCPU-hours."]}}